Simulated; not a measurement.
{"series": "Ions by the loss of X from Si(CF3)X2, in the gas", "what_changes": "the ligand X", "about": "These values are gathered from the members' own records, and the series may have further members that aren't given here. A pair of members is compared in the methods that have both. The methods disagree on it if two put it in opposite orders, each by more than any stated margin, and it's otherwise too close to tell if one is within that margin. Signs are counted likewise. A percentage is null where the mean size is within the margin. Agreement between methods doesn't show that they're right.", "quantities": [{"quantity": "the threshold at 0 K of dissociative attachment, with the electron on what is lost, in eV", "methods_and_checks": ["A threshold is the least energy that an electron has to bring for the parts at rest, with no barrier or resonance calculated, and a negative one means that the step gives out energy. Single points in PySCF, in a triple-zeta basis with diffuse functions (quadruple zeta for CCSD(T)), on ωB97X-D3(BJ) structures, with a shared spin–orbit shift and, unless the value is vertical, zero-point energy. A member may never have been made. Each ion has the lowest form that any start reached. Other isomers weren't searched for, and may lie lower. Thresholds of attachment aren't checked against measurements."], "members": [{"member": "e⁻ + SiH2(CF3) → SiH(CF3) + H⁻ (X = H)", "ωB97M-V": 1.94, "PBE0-D3(BJ)": 2.34, "r²SCAN-D4": 2.42, "B2GP-PLYP-D3(BJ)": 2.33, "CCSD(T)": 2.09}, {"member": "e⁻ + SiMe2(CF3) → SiMe(CF3) + CH3⁻ (X = Me)", "ωB97M-V": 2.54, "PBE0-D3(BJ)": 2.94, "r²SCAN-D4": 2.97, "B2GP-PLYP-D3(BJ)": 2.76, "CCSD(T)": 2.61}, {"member": "e⁻ + Si(CF3)F2 → Si(CF3)F + F⁻ (X = F)", "ωB97M-V": 1.5, "PBE0-D3(BJ)": 1.83, "r²SCAN-D4": 2.03, "B2GP-PLYP-D3(BJ)": 1.67, "CCSD(T)": 1.64}, {"member": "e⁻ + Si(CF3)Cl2 → Si(CF3)Cl + Cl⁻ (X = Cl)", "ωB97M-V": -0.47, "PBE0-D3(BJ)": -0.11, "r²SCAN-D4": 0.0, "B2GP-PLYP-D3(BJ)": -0.28, "CCSD(T)": -0.37}], "agreement": {"margin": 0.05, "all methods": {"on_each_member's_sign": {"agree": 3, "disagree": 0, "too_close_to_tell": 1}, "on_each_pair's_order": {"agree": 6, "disagree": 0}}, "PBE0-D3(BJ) against ωB97M-V": {"on_each_member's_sign": {"agree": 4, "disagree": 0}, "on_each_pair's_order": {"agree": 6, "disagree": 0}, "mean_difference": 0.372, "mean_absolute_difference_as_percent_of_the_mean_size": 23.1, "mean_absolute_difference_in_changes_between_members_as_percent_of_their_mean_size": 2.6}, "r²SCAN-D4 against ωB97M-V": {"on_each_member's_sign": {"agree": 3, "disagree": 0, "too_close_to_tell": 1}, "on_each_pair's_order": {"agree": 6, "disagree": 0}, "mean_difference": 0.477, "mean_absolute_difference_as_percent_of_the_mean_size": 29.6, "mean_absolute_difference_in_changes_between_members_as_percent_of_their_mean_size": 3.3}, "B2GP-PLYP-D3(BJ) against ωB97M-V": {"on_each_member's_sign": {"agree": 4, "disagree": 0}, "on_each_pair's_order": {"agree": 6, "disagree": 0}, "mean_difference": 0.242, "mean_absolute_difference_as_percent_of_the_mean_size": 15.0, "mean_absolute_difference_in_changes_between_members_as_percent_of_their_mean_size": 7.3}, "CCSD(T) against ωB97M-V": {"on_each_member's_sign": {"agree": 4, "disagree": 0}, "on_each_pair's_order": {"agree": 6, "disagree": 0}, "mean_difference": 0.115, "mean_absolute_difference_as_percent_of_the_mean_size": 7.1, "mean_absolute_difference_in_changes_between_members_as_percent_of_their_mean_size": 3.0}}}, {"quantity": "the threshold at 0 K of dissociative ionisation, in eV", "methods_and_checks": ["A threshold is the least energy that an electron has to bring for the parts at rest, with no barrier or resonance calculated, and a negative one means that the step gives out energy. Single points in PySCF, in a triple-zeta basis with diffuse functions (quadruple zeta for CCSD(T)), on ωB97X-D3(BJ) structures, with a shared spin–orbit shift and, unless the value is vertical, zero-point energy. A member may never have been made. Each ion has the lowest form that any start reached. Other isomers weren't searched for, and may lie lower. The check that follows covers only the members that are marked as within it. On 16 measured thresholds of dissociative ionisation (of halomethanes, three hydrides and three carbonyls), ωB97M-V is off by a mean of 0.25 eV (2.1%), which passes the limit of 3% that was set beforehand, as do its trends."], "members": [{"member": "e⁻ + SiH2(CF3) → SiH(CF3)⁺ + H + 2 e⁻ (X = H)", "ωB97M-V": 12.23, "PBE0-D3(BJ)": 12.26, "r²SCAN-D4": 12.35, "B2GP-PLYP-D3(BJ)": 12.29, "CCSD(T)": 12.45}, {"member": "e⁻ + SiMe2(CF3) → SiMe(CF3)⁺ + CH3 + 2 e⁻ (X = Me)", "ωB97M-V": 11.48, "PBE0-D3(BJ)": 11.52, "r²SCAN-D4": 11.41, "B2GP-PLYP-D3(BJ)": 11.51, "CCSD(T)": 11.67}, {"member": "e⁻ + Si(CF3)F2 → Si(CF3)F⁺ + F + 2 e⁻ (X = F)", "ωB97M-V": 14.53, "PBE0-D3(BJ)": 14.57, "r²SCAN-D4": 14.73, "B2GP-PLYP-D3(BJ)": 14.73, "CCSD(T)": 14.85}, {"member": "e⁻ + Si(CF3)Cl2 → Si(CF3)Cl⁺ + Cl + 2 e⁻ (X = Cl)", "ωB97M-V": 12.63, "PBE0-D3(BJ)": 12.71, "r²SCAN-D4": 12.75, "B2GP-PLYP-D3(BJ)": 12.7, "CCSD(T)": 12.78}], "agreement": {"margin": 0.05, "all methods": {"on_each_member's_sign": {"agree": 4, "disagree": 0}, "on_each_pair's_order": {"agree": 6, "disagree": 0}}, "PBE0-D3(BJ) against ωB97M-V": {"on_each_member's_sign": {"agree": 4, "disagree": 0}, "on_each_pair's_order": {"agree": 6, "disagree": 0}, "mean_difference": 0.0475, "mean_absolute_difference_as_percent_of_the_mean_size": 0.4, "mean_absolute_difference_in_changes_between_members_as_percent_of_their_mean_size": 1.6}, "r²SCAN-D4 against ωB97M-V": {"on_each_member's_sign": {"agree": 4, "disagree": 0}, "on_each_pair's_order": {"agree": 6, "disagree": 0}, "mean_difference": 0.0925, "mean_absolute_difference_as_percent_of_the_mean_size": 1.0, "mean_absolute_difference_in_changes_between_members_as_percent_of_their_mean_size": 8.5}, "B2GP-PLYP-D3(BJ) against ωB97M-V": {"on_each_member's_sign": {"agree": 4, "disagree": 0}, "on_each_pair's_order": {"agree": 6, "disagree": 0}, "mean_difference": 0.09, "mean_absolute_difference_as_percent_of_the_mean_size": 0.7, "mean_absolute_difference_in_changes_between_members_as_percent_of_their_mean_size": 5.4}, "CCSD(T) against ωB97M-V": {"on_each_member's_sign": {"agree": 4, "disagree": 0}, "on_each_pair's_order": {"agree": 6, "disagree": 0}, "mean_difference": 0.22, "mean_absolute_difference_as_percent_of_the_mean_size": 1.7, "mean_absolute_difference_in_changes_between_members_as_percent_of_their_mean_size": 5.7}}}, {"quantity": "the threshold at 0 K of dissociative attachment, with the electron on what remains, in eV", "methods_and_checks": ["A threshold is the least energy that an electron has to bring for the parts at rest, with no barrier or resonance calculated, and a negative one means that the step gives out energy. Single points in PySCF, in a triple-zeta basis with diffuse functions (quadruple zeta for CCSD(T)), on ωB97X-D3(BJ) structures, with a shared spin–orbit shift and, unless the value is vertical, zero-point energy. A member may never have been made. Each ion has the lowest form that any start reached. Other isomers weren't searched for, and may lie lower. Thresholds of attachment aren't checked against measurements."], "members": [{"member": "e⁻ + SiH2(CF3) → SiH(CF3)⁻ + H (X = H)", "ωB97M-V": 1.05, "PBE0-D3(BJ)": 1.05, "r²SCAN-D4": 1.09, "B2GP-PLYP-D3(BJ)": 1.11, "CCSD(T)": 1.06}, {"member": "e⁻ + SiMe2(CF3) → SiMe(CF3)⁻ + CH3 (X = Me)", "ωB97M-V": 1.34, "PBE0-D3(BJ)": 1.4, "r²SCAN-D4": 1.25, "B2GP-PLYP-D3(BJ)": 1.36, "CCSD(T)": 1.29}, {"member": "e⁻ + Si(CF3)F2 → Si(CF3)F⁻ + F (X = F)", "ωB97M-V": 3.55, "PBE0-D3(BJ)": 3.54, "r²SCAN-D4": 3.71, "B2GP-PLYP-D3(BJ)": 3.65, "CCSD(T)": 3.61}, {"member": "e⁻ + Si(CF3)Cl2 → Si(CF3)Cl⁻ + Cl (X = Cl)", "ωB97M-V": 1.46, "PBE0-D3(BJ)": 1.55, "r²SCAN-D4": 1.62, "B2GP-PLYP-D3(BJ)": 1.48, "CCSD(T)": 1.4}], "agreement": {"margin": 0.05, "all methods": {"on_each_member's_sign": {"agree": 4, "disagree": 0}, "on_each_pair's_order": {"agree": 6, "disagree": 0}}, "PBE0-D3(BJ) against ωB97M-V": {"on_each_member's_sign": {"agree": 4, "disagree": 0}, "on_each_pair's_order": {"agree": 6, "disagree": 0}, "mean_difference": 0.035, "mean_absolute_difference_as_percent_of_the_mean_size": 2.2, "mean_absolute_difference_in_changes_between_members_as_percent_of_their_mean_size": 4.7}, "r²SCAN-D4 against ωB97M-V": {"on_each_member's_sign": {"agree": 4, "disagree": 0}, "on_each_pair's_order": {"agree": 6, "disagree": 0}, "mean_difference": 0.0675, "mean_absolute_difference_as_percent_of_the_mean_size": 6.1, "mean_absolute_difference_in_changes_between_members_as_percent_of_their_mean_size": 11.4}, "B2GP-PLYP-D3(BJ) against ωB97M-V": {"on_each_member's_sign": {"agree": 4, "disagree": 0}, "on_each_pair's_order": {"agree": 6, "disagree": 0}, "mean_difference": 0.05, "mean_absolute_difference_as_percent_of_the_mean_size": 2.7, "mean_absolute_difference_in_changes_between_members_as_percent_of_their_mean_size": 3.7}, "CCSD(T) against ωB97M-V": {"on_each_member's_sign": {"agree": 4, "disagree": 0}, "on_each_pair's_order": {"agree": 6, "disagree": 0}, "mean_difference": -0.01, "mean_absolute_difference_as_percent_of_the_mean_size": 2.4, "mean_absolute_difference_in_changes_between_members_as_percent_of_their_mean_size": 5.5}}}]}